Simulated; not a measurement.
{"property": "capture of carriers at a defect's level", "host": "diamond", "formula": "C", "space_group": "Fd-3m", "defect": "B on a site of C next to Ge on a site of C", "symbol": "B_C–Ge_C", "level": "(0/-1)", "series": ["Capture at the levels of B_C–Ge_C in diamond", "Capture at the (0/-1) level of B_C in diamond, alone and with a neighbouring defect", "Capture at the (0/-1) level of Ge_C in diamond, alone and with a neighbouring defect"], "method": "Every value is calculated by DFT, and not measured, in our plane-wave PAW DFT code. Each is under its method's name: the screened hybrid HSE06; DD-r²SCAN, which is r²SCAN with a share of 1/ε∞ = 0.173 of unscreened exact exchange; the middle-range hybrid HISS; or plain r²SCAN, whose gap is too narrow. The cell has 216 sites, on r²SCAN's lattice, with a shifted 2×2×2 k-mesh and smooth cutoffs centred on 390 eV (HSE06, DD-r²SCAN, HISS and r²SCAN). Each charge's start came from a search of many sites, shapes and spins in r²SCAN and HSE06, on an earlier build. HSE06 relaxed those starts. To find two states that a downhill path joins, one charge's structure is then given the other charge and relaxed. Each method relaxed both states at those spins, and followed each along the line through the minima, with closed shells kept unpolarised. Lower electronic states were searched for at both minima's structures, and not at the other points. The points take a looser SCF tolerance than the default, which moved a test's energy by under 0.2 meV. Where the carrier leaves its orbital on the defect, the difference of the two curves is extended as a straight line. Levels have Kumagai and Oba's correction (Phys. Rev. B 89, 195205), and count from that method's own band edges. Cross-sections follow Alkauskas, Yan and Van de Walle (Phys. Rev. B 90, 075202), on each method's anharmonic curves. All take HSE06's electron–phonon coupling with the bands within 26 meV of the edge, uncorrected for the cell's charge, and a point charge's Sommerfeld factor at HSE06's harmonic mean mass. That analysis is by our own code. There is no spin–orbit coupling, dispersion term, vibrational entropy or narrowing of the gap by vibrations.", "lab_check": {"result": "This kind missed most of the marks that were set before it was compared with measurements. Only its levels passed. The figures are HSE06's, mostly for Si, Ge and GaN, and no gate oxide or silicon nitride was checked.", "levels": "Passed in HSE06 and DD-r²SCAN, and missed in the other two. 55 of 57 were found, and missed by 0.13 eV on average (10% of the gap), and by up to 0.67. DD-r²SCAN's missed by 0.13, HISS's by 0.18 and r²SCAN's by 0.28. Differences within a host missed by 0.14 eV, which is 90% of their mean size, though those over 0.2 eV had the right sign in 93% of pairs. The only three in oxides (Ga₂O₃ and ZnO) were all about 0.4 eV too shallow (34 to 71% of their depth). HSE06's gaps of GaN and AlN are 8% too narrow, and the other hybrids' 5 to 16% too wide. Oxides' gaps may be further off.", "relaxation_energies": "Missed. 20 were too large by 0.17 eV on average (53% of the measured mean), as an offset and not a factor, and the other hybrids' were larger still. In GaN about 0.07 eV of that comes from how the measured ones are defined. Changes within a host were good to 28%, and those over 0.1 eV had the right sign in 96% of pairs. Ten phonon energies were 37% too low, largely as they leave out the ions beyond the cell.", "light": "Missed. All 16 energies were too low, by 0.45 eV on average (17%; DD-r²SCAN's missed by 12% and HISS's by 11%) and by up to 1.3 in ZnO, though changes over 0.2 eV within a host all had the right sign. Ten widths in GaN were within 11% on average, but their order was unreliable.", "cross_sections": "Missed badly. 30 of 44 got a value. The 16 that release under three times their relaxation energy were off by a median factor of 10, and by up to 10⁵. The other 14 were off by a median factor of about 6,000, and by up to 10¹⁰ or more, nearly all too low, as were all 7 at attractive centres.", "barriers": "Missed. The cross-sections' own had a value for only 11, which missed by 0.02 eV on average, or as much as their size. Of the 16 classical barriers on the curves, 8 were under 0.1 eV, and the rest were 0.12 to 2.3 eV. So a high barrier or a small cross-section here doesn't show that the real capture is slow."}, "known_error": "A random sample, of 69 levels of 25 defects, was repeated in HSE06 in a cell about twice as large, at one k-point. In gaps over 2 eV the levels moved by 0.3% of the gap on average, the relaxation energies by 1.5% of their mean and the barriers by 5% of theirs. In narrower gaps those were 1.3%, 7% and 27%, the last mostly in a few cases. Cross-sections typically moved under twofold, but at worst by over 10⁵ (in Ge). By the later, fuller set of those repeats, about one in nine distances between the minima, and one in seven Huang–Rhys factors, moved by 10% or more. Searching 26 crossings in all coordinates changed their barriers by about 20% of their mean, and lowered 5 by over 0.1 eV. In a small cell, VASP's HSE06 repeated 172 sums of the two relaxation energies to 0.3% of their mean in the wider gaps, and to 0.5% in the narrower. In one more it ended in another electronic state, and was 55% higher. A barrier that rests on an extended curve is rough. Searching 61 defects again, with three times the random moves, found a lower state at 7 of their 183 stable charges (4%).", "definitions": "Q is the mass-weighted distance along the straight line from the higher charge's minimum (x = 0) to the lower's (x = 1). A charge's relaxation energy is its energy at the other's structure above its own minimum. Its phonon energy is from the cell's curvature along Q about that minimum, and its Huang–Rhys factor counts the phonons in its relaxation. A barrier on the curves is the least classical energy at which the two states meet, with the carrier at its band's edge. Tunnelling or a crossing off the line can make a real activation energy far lower, and a repulsive centre's field adds to it. Marcus's is (released − λ)²/4λ, for the mean relaxation energy λ, where the two are within twofold. A capture is inverted if it releases more than the final charge's relaxation energy. Light's energies are vertical ones, between the level and that band's edge. They're given where they lie in the gap and both charges keep the carrier on the defect, and don't show that it glows. A width is at half height, for a Gaussian. It takes one vibration along the line for all those in the cell, and so is narrower than they would give wherever soft and stiff ones both take part. A cross-section is for direct capture by many phonons alone, into one final structure, and is the coefficient over √(3kT/m), with the density-of-states mass. It leaves out capture through excited or hydrogen-like states, other vibrations, Auger capture and light, so a real one can be far larger. The carrier is taken to be in its band, though many oxides trap holes by themselves. A host's atom between the sites, with an empty site beside it, has sometimes just swung aside by about 1 Å, with its bonds whole. A small v is a vacancy.", "notes_with_values_in_HSE06_unless_they_name_another_method": ["Some of these results are doubtful; see the notes after them."], "band_gap_eV": {"HSE06": 5.29, "DD-r²SCAN": 5.59, "HISS": 6.02, "r²SCAN": 4.36}, "level_above_valence_band_eV": {"HSE06": 1.57, "DD-r²SCAN": 1.7, "HISS": 1.85, "r²SCAN": 1.15}, "distance_between_the_minima_u½Å": {"HSE06": 0.48, "DD-r²SCAN": 0.48, "HISS": 0.49, "r²SCAN": 0.45}, "longest_move_of_an_atom_Å": {"HSE06": 0.08, "DD-r²SCAN": 0.07, "HISS": 0.08, "r²SCAN": 0.07}, "states": [{"charge": 0, "net_spin_μB": 1, "structure_in_HSE06": "One B lies 0.34 Å from a 4-fold site of C, with 3 C at 1.54 Å and 1 Ge at 1.86 Å. One Ge lies on a 4-fold site of C, with 3 C at 1.78 Å and 1 B at 1.86 Å. Those two atoms are 1.86 Å apart.", "relaxation_energy_eV": {"HSE06": 0.34, "DD-r²SCAN": 0.34, "HISS": 0.37, "r²SCAN": 0.29}, "phonon_energy_meV": {"HSE06": 109, "DD-r²SCAN": 110, "HISS": 112, "r²SCAN": 107}, "Huang_Rhys_factor": {"HSE06": 3.1, "DD-r²SCAN": 3.1, "HISS": 3.3, "r²SCAN": 2.7}}, {"charge": -1, "net_spin_μB": 0, "structure_in_HSE06": "One B lies on a 4-fold site of C, with 3 C at 1.55 Å and 1 Ge at 1.78 Å. One Ge lies on a 4-fold site of C, with 1 B at 1.78 Å and 3 C at 1.78 Å. Those two atoms are 1.78 Å apart.", "relaxation_energy_eV": {"HSE06": 0.36, "DD-r²SCAN": 0.37, "HISS": 0.4, "r²SCAN": 0.32}, "phonon_energy_meV": {"HSE06": 120, "DD-r²SCAN": 120, "HISS": 123, "r²SCAN": 118}, "Huang_Rhys_factor": {"HSE06": 3.1, "DD-r²SCAN": 3.1, "HISS": 3.3, "r²SCAN": 2.7}}], "electron_capture": {"reaction": "B_C–Ge_C(0) + e⁻ → B_C–Ge_C(-1)", "centre": "neutral", "energy_released_eV": {"HSE06": 3.72, "DD-r²SCAN": 3.89, "HISS": 4.17, "r²SCAN": 3.21}, "barrier_on_the_curves_eV": {"HSE06": "over 2.5", "DD-r²SCAN": "over 2.5", "HISS": "over 2.5", "r²SCAN": "over 2.5"}, "Marcus's_barrier_eV": {"HSE06": "over 2.5", "DD-r²SCAN": "over 2.5", "HISS": "over 2.5", "r²SCAN": "over 2.5"}, "emitted_light_eV": {"HSE06": 3.36, "DD-r²SCAN": 3.52, "HISS": 3.77, "r²SCAN": 2.88}, "its_width_at_0_K_eV": {"HSE06": 0.49, "DD-r²SCAN": 0.49, "HISS": 0.52, "r²SCAN": 0.46}, "absorbed_light_that_frees_the_carrier_eV": {"HSE06": 4.06, "DD-r²SCAN": 4.23, "HISS": 4.55, "r²SCAN": 3.5}, "doubts_on_the_cross_section": "In HSE06 the capture releases over three times its relaxation energy, where one vibration gives far too little, and other routes usually take over.", "direct_multiphonon_cross_section_at_300_K_cm²": {"HSE06": "under 1e-24", "DD-r²SCAN": "under 1e-24", "HISS": "under 1e-24", "r²SCAN": "under 1e-24"}, "in_HSE06": {"coupling_eV_per_u½Å": 0.039, "coupling_taken_at": "B_C–Ge_C(-1)", "Sommerfeld_factor_at_300_K": 1.0}}, "hole_capture": {"reaction": "B_C–Ge_C(-1) + h⁺ → B_C–Ge_C(0)", "centre": "attractive", "energy_released_eV": {"HSE06": 1.57, "DD-r²SCAN": 1.7, "HISS": 1.85, "r²SCAN": 1.15}, "barrier_rests_on_an_extended_curve_in": "HSE06, DD-r²SCAN, HISS and r²SCAN", "Marcus's_barrier_eV": {"HSE06": 1.07, "DD-r²SCAN": 1.26, "HISS": 1.37, "r²SCAN": 0.58}, "emitted_light_eV": {"HSE06": 1.24, "DD-r²SCAN": 1.36, "HISS": 1.47, "r²SCAN": 0.86}, "its_width_at_0_K_eV": {"HSE06": 0.45, "DD-r²SCAN": 0.45, "HISS": 0.48, "r²SCAN": 0.41}, "absorbed_light_that_frees_the_carrier_eV": {"HSE06": 1.94, "DD-r²SCAN": 2.07, "HISS": 2.25, "r²SCAN": 1.48}, "doubts_on_the_cross_section": "In HSE06 the capture releases over three times its relaxation energy, where one vibration gives far too little, and other routes usually take over. An attractive centre often captures much faster through its hydrogen-like states.", "direct_multiphonon_cross_section_at_300_K_cm²": {"HSE06": 8.7e-18, "DD-r²SCAN": 1.9e-18, "HISS": 1.1e-18, "r²SCAN": 3.9e-16}, "its_range_among_the_hybrids_in_decades": 0.9, "in_HSE06": {"coupling_eV_per_u½Å": 0.15, "coupling_taken_at": "B_C–Ge_C(0)", "Sommerfeld_factor_at_300_K": 16.0, "coefficient_at_300_K_cm³_per_s": 1.3e-10, "cross_section_cm²": {"150 K": 1.6e-17, "450 K": 7.5e-18}, "its_activation_energy_near_300_K_eV": -0.02}}, "agreement_between_methods": {"the_level_lies": {"in the gap's lower half": "HSE06, DD-r²SCAN, HISS and r²SCAN"}, "the_lower_barrier_on_the_curves_is": {"the hole's": "HSE06, DD-r²SCAN, HISS and r²SCAN"}, "the_electron's_capture_is": {"inverted": "HSE06, DD-r²SCAN, HISS and r²SCAN"}, "the_hole's_capture_is": {"inverted": "HSE06, DD-r²SCAN, HISS and r²SCAN"}, "range_of_λ_among_the_hybrids_as_percent_of_its_mean": 10}, "atoms_in_HSE06": {"orbital_that_takes_the_carrier": "By Löwdin's projections at x = 0.5 and one k-point, which can make like atoms differ, it has 28% on B1 (mostly p) and 22% on Ge1 (mostly p), and 4% on the half of the atoms that is furthest from the defect.", "bonds_and_near_distances_that_change_most_Å_from_0_to_-1": ["B1–Ge1 1.863 → 1.780", "C8–C1 1.544 → 1.511", "C7–C3 1.544 → 1.511", "C2–C9 1.544 → 1.511", "C6–C10 1.523 → 1.503", "C4–C11 1.523 → 1.503"], "columns": "atom | place at x = 0, in Å from the defect's middle | move to x = 1, in Å | moments at x = 0 and 1, in μB", "nearest_atoms": ["B1 | -0.54 0.54 0.54 | 0.04 -0.04 -0.04 | 0.20 0.00", "Ge1 | 0.54 -0.54 -0.54 | 0.00 0.00 0.00 | 0.22 0.00", "C1 | 0.59 1.28 1.28 | -0.03 0.02 0.02 | 0.05 0.00", "C2 | -1.28 1.28 -0.59 | -0.02 0.02 0.03 | 0.05 0.00", "C3 | -1.28 -0.59 1.28 | -0.02 0.03 0.02 | 0.05 0.00", "C4 | -0.49 -1.56 -1.56 | 0.03 -0.01 -0.01 | 0.03 0.00", "C5 | 1.56 -1.56 0.49 | 0.01 -0.01 -0.03 | 0.03 0.00", "C6 | 1.56 0.49 -1.56 | 0.01 -0.03 -0.01 | 0.03 0.00", "C7 | -2.15 0.34 2.15 | -0.01 -0.01 0.01 | 0.04 0.00", "C8 | -0.34 2.15 2.15 | 0.01 0.01 0.01 | 0.04 0.00", "C9 | -2.15 2.15 0.34 | -0.01 0.01 -0.01 | 0.04 0.00", "C10 | 2.36 -0.53 -2.36 | 0.01 0.00 -0.01 | 0.01 0.00", "C11 | 0.53 -2.36 -2.36 | 0.00 -0.01 -0.01 | 0.01 0.00"]}, "curves_in_HSE06": {"columns": "x | Q in u½Å | the cell's energy in eV above its own minimum, of B_C–Ge_C(0) | of B_C–Ge_C(-1). Brackets mark a point that the curve leaves out, as one charge's electrons are changing their state there or before it, and a dash one that wasn't obtained.", "points": ["-3.04 | -1.45 | 2.579 | 4.949", "-2.18 | -1.04 | 1.384 | 3.239", "-1.40 | -0.66 | 0.587 | 1.925", "-0.65 | -0.31 | 0.134 | 0.960", "0.00 | 0.00 | 0.000 | 0.365", "0.25 | 0.12 | 0.020 | 0.208", "0.50 | 0.24 | 0.082 | 0.094", "0.75 | 0.36 | 0.187 | 0.024", "1.00 | 0.48 | 0.336 | 0.000", "1.61 | 0.77 | 0.891 | 0.148", "2.21 | 1.05 | 1.730 | 0.613", "2.81 | 1.34 | (2.608) | 1.414", "3.42 | 1.63 | – | 2.615"]}, "host_crystal": {"primitive_cell_Å": ["0.0000 1.7799 -1.7799", "-1.7799 -1.7799 0.0000", "0.0000 1.7799 1.7799"], "supercell_matrix": [[-3, 0, 3], [-3, 0, -3], [-3, -6, -3]], "nearest_image_Å": 10.7, "means_over_directions_in_r²SCAN": {"optical_permittivity": 5.78, "static_permittivity": 5.78}, "masses_of_one_band_and_valley_in_HSE06": {"electron": {"density_of_states": 0.48, "harmonic_mean": 0.37}, "hole": {"density_of_states": 0.61, "harmonic_mean": 0.33}}}, "notes_on_the_results": {"notes_with_values_in_HSE06_unless_they_name_another_method": ["In the search for starts this pair at -1 lay above its separated parts at every Fermi level, so there it isn't bound, and would last only while they can't move."]}, "run_times": ["HSE06 relaxation and search for lower electronic states in our DFT code, 3 runs (216 atoms): 20 to 28 s each on one H100.", "HSE06 in our DFT code: both charges' relaxations, the points of both curves, and the searches for lower electronic states (216 atoms): 163 s on one H100.", "HSE06 relaxation of the perfect supercell, and band edges in the primitive cell, in our DFT code (216 atoms): 9 s on one H200.", "HSE06 electron–phonon couplings with the band edges in our DFT code (216 atoms): 111 s on one H100.", "DD-r²SCAN in our DFT code: both charges' relaxations, the points of both curves, and the searches for lower electronic states (216 atoms): 209 s on one H100.", "DD-r²SCAN relaxation of the perfect supercell, and band edges in the primitive cell, in our DFT code (216 atoms): 15 s on one H200.", "HISS in our DFT code: both charges' relaxations, the points of both curves, and the searches for lower electronic states (216 atoms): 213 s on one H100.", "HISS relaxation of the perfect supercell, and band edges in the primitive cell, in our DFT code (216 atoms): 27 s on one H200.", "r²SCAN in our DFT code: both charges' relaxations, the points of both curves, and the searches for lower electronic states (216 atoms): 812 s on 32 vCPUs (Intel Xeon 6975P-C).", "r²SCAN relaxation of the perfect supercell, and band edges in the primitive cell, in our DFT code (216 atoms): 27 s on 32 vCPUs (Intel Xeon)."]}